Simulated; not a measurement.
{"formula": "FeGe2", "space_group": "I4/mcm", "property": "an error bar on a formation energy", "method": {"name": "BEEF-vdW's ensemble, starting from the crystal as relaxed in r²SCAN", "program": "VASP 6.6.1", "settings": {"compare": "elements"}, "run_in": "BEEF-vdW", "as_run": ["Energies in BEEF-vdW, by VASP. Each spread is one standard deviation over its ensemble of functionals, with the structures and densities held.", "The crystal was relaxed again in BEEF-vdW, from its ground state's magnetic order, and its volume grew by 2.3%."], "by_quantity": ["formation energy: BEEF-vdW, with its ensemble's spread"], "in_general": "The crystal, its elements and competing phases are relaxed in BEEF-vdW, which has an ensemble of variants (Wellendorff et al., 2012). All variants are GGAs with the same dispersion, so their spread misses shared errors. Of our 124 nonmagnetic compounds, 65% had a measured enthalpy within one spread. BEEF-vdW's formation enthalpies averaged 0.18 eV per atom too shallow for insulators, 0.12 for carbides, nitrides and borides, and about right for intermetallics. VASP gives the energies, their parts, forces and stresses, and ASE makes the ensemble's members from the parts. Our own scripts step the structures to their minima, take differences between phases, and work out the members' spread and shares."}, "notes": ["Energies in BEEF-vdW, by VASP. Each spread is one standard deviation over its ensemble of functionals, with the structures and densities held.", "It wasn't set against any competing phase.", "All the ensemble's functionals are GGAs, so its spread leaves out what a U or exact exchange would do to d or f electrons with moments. Our 124 test compounds had no moments."], "values": {"formation_energy_in_BEEF-vdW_in_eV_per_atom": 0.003, "spread_of_the_formation_energy_over_BEEF-vdW's_ensemble_in_eV_per_atom": 0.179}, "structure": {"cell": {"a": 5.911, "c": 4.918}, "sites": [["Fe", "4a", 0, 0, 0.25], ["Ge", "8h", 0.1546, 0.6546, 0]], "relaxed_in": "r²SCAN", "starting_structure": "a calculated one from the Materials Project"}, "notes_on_the_results": {"notes": ["The crystal was relaxed again in BEEF-vdW, from its ground state's magnetic order, and its volume grew by 2.3%.", "Formation energy: 0.003 eV per atom, with a spread of 0.179, from ferromagnetic bcc Fe (space group Im-3m) and Ge (space group Fd-3m)."], "on_the_method": {"uncertainty_of_the_calculation": {"formation energy": "0.18 eV per atom"}}}, "run_times": {"this_calculation": ["VASP, BEEF-vdW single point, 2 runs (12 atoms, spin-polarised): 45 s (36 k-points, light settings) and 3.8 min (250 k-points) on 16 vCPUs (Intel Xeon).", "The learned potential PET-OMat, finite-difference Hessian to precondition DFT's relaxation, 2 runs (12 atoms): 8 to 11 s each on 4 vCPUs (AMD EPYC).", "VASP, BEEF-vdW relaxation, 2 runs (12 atoms, spin-polarised): 6.4 min (108 k-points, 3 steps) and 17 min (250 k-points, 4 steps) on 16 vCPUs (Intel Xeon).", "VASP, BEEF-vdW single point with its error ensemble, 3 runs: from 20 s (2 atoms, 13×13×13 k-mesh) to 5.7 min (12 atoms, 250 k-points, spin-polarised) on 16 vCPUs, summing to 6.6 min.", "Together these used 9.1 vCPU-hours."]}}